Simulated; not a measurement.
{"formula": "CaH2", "space_group": "Pnma", "property": "point defect", "of": {"defect": "La on Ca's site"}, "method": {"name": "HSE06 supercell at one k-point, with the atoms held where r²SCAN left them after a search in PBEsol, and corrected for its size", "program": "VASP 6.6.1, with our DFT code for the band gap and the permittivities, and pydefect 0.10.1 for the correction"}, "notes": ["Charges from +1 to −1 were calculated, in a supercell of 72 atoms whose images lie 9.6 Å apart. There, at one mean-value k-point, away from Γ, VASP relaxed eleven defect structures with PBEsol, and then, with r²SCAN, the best at each charge that the defect held. A relaxation stops, often at its first step in the second functional, once it is predicted to gain under 4 meV more in the first or 8 meV in the second, and that gain is counted. One that runs out of steps may have up to 50 meV left. The size correction (after Kumagai and Oba) uses a static permittivity of 10.5 to 11.1 by axis.", "VASP then ran HSE06 on four of the defect's structures and on the perfect cell, with the atoms held. Those are the states that were stable in r²SCAN or might become so, with any other spin that lay lowest in PBEsol but that neither of the two could hold, and the hybrid hasn't tested any other charge. The valence-band top is the perfect cell's highest level, moved by r²SCAN's step from its k-point to the true top, and the gap of 4.1 eV is HSE06's by our DFT code.", "Only the nearest neighbours are listed, so longer bonds may be left out.", "The remaining notes are on the crystal's structure and ground state.", "The gap in r²SCAN is typically 20 to 30% too narrow, by our tests."], "caution": "Some of these results are doubtful; see the notes after them.", "values": {"host_band_gap_eV": 4.05, "stable_charges": null, "transition_levels": [{"charges": "+1/0", "above_valence_band_eV": null, "below_conduction_band_eV": null}, {"charges": "0/-1", "above_valence_band_eV": null, "below_conduction_band_eV": null}]}, "structure": {"cell": {"a": 5.888, "b": 3.555, "c": 6.759}, "sites": [["Ca", "4c", 0.2392, 0.25, 0.1111], ["H", "4c", 0.3557, 0.25, 0.4278], ["H", "4c", 0.4737, 0.25, 0.8238]], "relaxed_in": "r²SCAN", "starting_structure": "a measured one from the Crystallography Open Database"}, "ground_state": {"method": "r²SCAN", "program": "our DFT code", "energy_above_hull_meV_per_atom": 0, "magnetic_order": "none"}, "notes_on_the_results": {"notes": ["The study in r²SCAN has these doubts. At a charge of 0 the electron settles on La, whose empty 4f levels r²SCAN puts too low, so that charge's energy and levels aren't settled. The hybrid ran only on its structures, so a level beside a charge of 0 isn't settled here either.", "As the Fermi level rises through the gap, the defect's charge seems to go from +1 to 0, then −1. (+1/0) isn't settled: at a charge of 0, the study in r²SCAN, with self-interaction taken out, traps its electron, and the hybrid binds it less than that study does, and by under 0.6 eV if at all, on a structure from that study. Whatever that state's energy, the charges +1 and −1 cross 3.73 eV above the valence-band top and 0.32 eV below the conduction-band bottom, so the donor level is at least that deep. (0/−1) isn't settled: at a charge of 0, the study in r²SCAN, with self-interaction taken out, traps its electron, and the hybrid binds it less than that study does, and by under 0.6 eV if at all, on a structure from that study. The charge of −1 may not be stable at all, since the state at a charge of 0 may lie lower.", "Counting from the valence-band top, the study from r²SCAN's energies, in the same gap, has (+1/0) at 3.19 eV. That study's energy at a charge of 0 isn't plain r²SCAN's, whose self-interaction tends to spread a carrier. The trapped electron's energy is taken from its orbital, as calculated in the same structure without that carrier. Not all of that study's levels are settled.", "At a charge of +1, it has 9 H at 2.27 to 2.51 Å, where Ca had 9 H at 2.24 to 2.61 Å. At a charge of −1, it has 8 H at 2.26 to 2.60 Å, where Ca had 9 H at 2.24 to 2.61 Å (of which 1 H is now 3.04 Å away).", "With self-interaction taken out, the study in r²SCAN traps an electron 0.87 eV from the conduction-band bottom, at a charge of 0. Methods can differ by half an eV or more on such a carrier, even on one structure.", "Where La has a partly filled d or f shell, its levels are less sure, since its structures and spins come from semilocal functionals, and a hybrid too can misplace such a shell. At a charge of −1 the extra electrons spread widely from each of the search's usual starting structures that settled in PBEsol, whose conduction band lies too low. So four distorted starting structures were relaxed again at a k-point where that band lies 0.34 eV higher. The lowest structure that kept those electrons localised was relaxed in r²SCAN at the usual k-point, and kept them there too.", "These further numbers aren't settled. A state at a charge of 0 isn't counted, since a carrier is bound less than in r²SCAN with its self-interaction taken out. If it is counted, then by HSE06's own states, at +1, 0 and −1, (+1/0) lies 0.53 eV below the conduction-band bottom, and (0/−1) lies 0.12 eV below the conduction-band bottom.", "No starting structure put a second electron into the first one's distortion, so a state with two may lie lower than any here, which would deepen its level or add one.", "HSE06 often makes so wide a gap too narrow, by a few tenths of an eV or, in the widest, by over 2 eV, so levels may lie further from one edge or both than is given, and one just inside the true gap may be missed.", "The remaining notes are on the crystal's structure and ground state.", "Only estimates put some other structures of this formula higher, so one may still be lower. They rest partly on a stored DFT result in VASP's r²SCAN, shifted by a fit to the scale of our DFT code's r²SCAN, and partly on a structure that a learned potential relaxed, and DFT didn't."], "on_the_method": {"known_error": "Twenty donors' levels were 0.13 eV from measured ones on average, but the eight deeper than 0.1 eV were 0.3 off and the worst 1.2."}}, "run_times": {"this_property": ["Our DFT code, r²SCAN single point (12 atoms, 60 k-points): 5 s on 4 vCPUs (AMD EPYC).", "Our DFT code, HSE06 single point with band energies (12 atoms, 54 k-points, bands at 5 k-points): 27 s on 16 vCPUs (AMD EPYC).", "Our DFT code, r²SCAN single point with band energies (12 atoms, 160 k-points, bands at 4 k-points): 8 s on 4 vCPUs (AMD EPYC).", "Our DFT code, r²SCAN DFPT Γ-point phonons, permittivity and Born charges with their ground state (12 atoms, 60 k-points, further k-points of its own for the field's response): 12 s on 16 vCPUs (AMD EPYC).", "pydefect, finite-size charge corrections, 19 runs: 2 to 4 s each on 4 vCPUs (AMD EPYC), summing to 54 s.", "Its runs, timed or not, include those on the perfect crystal, and the semilocal search for the defect's structures."]}}